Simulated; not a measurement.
{"fragment": "Rh(CH3)(CO)2", "formula": "RhC3H3O2", "face": "RhAl(110)", "about": "Part of a network of reactions for the thermal atomic layer deposition of RhAl on itself. The slab was cut from the crystal at rev-vdW-DF2's lattice (a = 2.990 Å), and is 6.4 Å thick, with its lowest 50% of atoms held and Al and Rh outermost. In rev-vdW-DF2 it had the lowest surface energy of 8 endings of 5 low-index faces that aren't polar, each in its smallest cell, at chemical potentials midway between those of the film's equilibria with its two neighbouring solids. In rev-vdW-DF2's tests of this slab with Cl, CO and an adatom, a finer k-mesh than the energies' moved an energy of adsorption by up to 0.04 eV (2.3%), a wider cell (where the site was the same) by 0.009 eV (0.5%), and more held layers by 0.06 eV (3.7%), where the percentages are of those energies' mean size.", "method": "Plane-wave PAW DFT. rev-vdW-DF2 made the structures and vibrations, from starts that learned potentials proposed, and r²SCAN+rVV10, optB88-vdW and RPBE are single points on those structures. optB88-vdW is close kin to rev-vdW-DF2, so their agreement shows little, and RPBE has no dispersion, so it binds large fragments too weakly. A star marks what is adsorbed. Each fragment is alone in its cell on a clean face, where a film that grows is crowded and rough. Energies are electronic, with no zero-point energy unless they say so. The slab is Al32Rh32, with its lowest 32 atoms held, in a cell of 1.01 nm² by 25 Å, with a dipole correction. Its k-mesh is 2×2 shifted for structures and 3×3 for energies, which are extrapolated from a Gaussian smearing of 0.2 eV. Each energy had a search for lower electronic states. rev-vdW-DF2's also tested for a magnet, and the other methods have spin only where it found one. Free molecules and solids were relaxed in rev-vdW-DF2 too, in cells and meshes of their own, and each method has one cutoff for them and the slab. Atoms count as bonded within 1.22 times the sum of their covalent radii plus 0.1 Å, and hollows of different stacking aren't told apart. Wavenumbers are with the slab held still, so by the reduced mass the stretch of a bond to one of its atoms is too low, by up to about half where that atom is much the lighter.", "search": "The learned potential PET-MAD relaxed 112 starts, which were made by docking it at random sites. It then tried 96 changes to the lowest. Another learned potential relaxed 144 more starts. DFT relaxed 2 of the proposed structures.", "known_errors": ["Against 9 binding energies of H, O and small molecules on Ru, Rh and Ir, derived from measurements, the mean absolute error was 0.33 eV (29% of the mean size) in rev-vdW-DF2, 0.49 (43%) in r²SCAN+rVV10, 0.33 (29%) in optB88-vdW and 0.29 (25%) in RPBE. In rev-vdW-DF2, all of them were too strong. RPBE's error is mostly that of NH₃ and two alkanes, which it binds too weakly or not at all. In rev-vdW-DF2, 7 differences between them of over 0.2 eV (0.61 on average) were 25% off, and 100% had the right sign. So rev-vdW-DF2 missed our pass mark (0.2 eV and 25%, with differences under 50% off and 85% right in sign). Trends between faces are barely tested. No measured case had a halogen, a precursor or a large ligand, or was on Mo or a compound.", "In all 26 whole reactions that were checked against tabulated enthalpies (of metal halides, carbonyls and RuO₄), all four methods put the way from the gaseous precursor to the film too far uphill, by a mean 1.6 to 1.9 eV a molecule (47% to 57% of the mean size). Their spread doesn't show this error, and how it's shared among the steps is unknown.", "A random 75 early fragments were searched again, about three times as hard and from another seed. In rev-vdW-DF2 that found a state over 0.1 eV lower (3% of a mean formation energy) in 6 of them, by at most 0.8 eV. The larger ones among them had had about 50 to 65 starts on PET-MAD, where later ones have 112."], "first_starts_that_became_something_else_on_PET-MAD": {"Rh(CH3)(CO)* + CO*": 2, "Rh(CO)2* + CH3*": 2}, "formation_energy_eV": {"reaction": "Rh(solid) + 3 CH4(g) + 2 H2O(g) → Rh(CH3)(CO)2* + 6.5 H2(g)", "rev-vdW-DF2": 3.15, "r²SCAN+rVV10": 3.56, "optB88-vdW": 2.97, "RPBE": 4.15, "range": "1.18 eV, 34% of their mean size (0.59 eV without RPBE)", "signs": "agree"}, "in_rev-vdW-DF2": {"bonded": "Rh to 2 Al and 2 Rh; C to 1 Rh (×2)", "bonds_to_the_slab_Å": {"Rh1–Al(s)": [2.41, 2.47], "Rh1–Rh(s)": [2.8, 2.8], "C6–Rh(s)": [2.12], "C8–Rh(s)": [2.12]}, "own_bonds_Å": {"Rh1–C2": 2.14, "C2–H3": 1.09, "C2–H4": 1.1, "C2–H5": 1.09, "Rh1–C6": 2.0, "C6–O7": 1.17, "Rh1–C8": 1.99, "C8–O9": 1.17}, "bader_charge_e": -1.05, "bader_charges_e": {"Rh1": -0.42, "C2": -0.16, "H3": 0.02, "H4": 0.02, "H5": 0.02, "C6": 0.83, "O7": -1.1, "C8": 0.83, "O9": -1.1}, "work_function_eV": {"clean": 5.05, "with_it": 5.38}, "d_band_centre_of_the_bonded_atoms_when_clean_eV": -1.61, "largest_move_of_a_slab_atom_Å": 0.16, "wavenumbers_cm-1": "35 41 44 50 88 149 167 183 208 252 336 382 387 405 412 438 475 684 805 1140 1391 1412 1824 1855 2958 3060 3093", "poses_and_their_eV_above_it_on_the_structures_mesh": [["Rh to 2 Al and 2 Rh; C to 1 Rh (×2)", 0.0], ["Rh to 2 Al and 2 Rh; C to 1 Rh", 0.3]], "structure_Å": "Rh1 0.00 0.00 1.74; C2 0.18 0.28 3.85; H3 -0.17 1.29 4.10; H4 -0.48 -0.48 4.30; H5 1.21 0.12 4.16; C6 -1.68 1.04 2.04; O7 -2.42 1.45 2.85; C8 1.54 -1.23 2.04; O9 2.17 -1.80 2.85; Al(s) 0.91 1.29 -0.08; Al(s) -0.98 -1.38 -0.06; Rh(s) 1.70 -1.29 -0.07; Rh(s) -1.78 1.18 -0.07"}, "run_times": ["a search for a fragment's poses with the learned potential PET-MAD (73 atoms): 861 s on 16 vCPUs (Intel Xeon).", "relaxations with a learned potential, and not DFT (73 atoms): 26 s on one shared H100.", "rev-vdW-DF2 relaxation of a slab, 3 runs (64 to 73 atoms): 21 to 707 s each on 16 vCPUs (AMD EPYC, Intel Xeon).", "rev-vdW-DF2 single point on a slab, with a search for lower electronic states, 3 runs (64 to 73 atoms): 12 to 201 s each on 16 vCPUs (AMD EPYC).", "r²SCAN+rVV10 single point on a slab, with a search for lower electronic states, 2 runs (64 to 73 atoms): 72 to 112 s each on 16 vCPUs (AMD EPYC).", "optB88-vdW single point on a slab, with a search for lower electronic states, 2 runs (64 to 73 atoms): 21 to 89 s each on 16 vCPUs (AMD EPYC, Intel Xeon).", "RPBE single point on a slab, with a search for lower electronic states, 2 runs (64 to 73 atoms): 18 to 39 s each on 16 vCPUs (AMD EPYC).", "rev-vdW-DF2 force constants of an adsorbate by finite differences in the DFT code, 2 runs (73 atoms): 260 to 309 s each on 16 vCPUs (AMD EPYC)."]}